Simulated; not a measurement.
{"formula": "HgZn3(CO3)4", "space_group": "R32", "property": "refractive index and optical absorption", "method": {"name": "r²SCAN by independent particles, moved to HSE06's gap, without excitons, local fields, phonons or spin–orbit coupling", "program": "dft", "known_error": "In our tests on 54 crystals with direct gaps over 1.2 eV, it missed the refractive index measured below the gap by 3% on average, while Abbe numbers were about a quarter too high, and absorption near the edge was often only half the measured."}, "notes": ["Local fields, which are strong in a molecule or a molecular ion, would lower the index most along its bonds, and can halve the birefringence, though they hardly changed a carbonate's. If p, d or f levels of Hg form a band edge, spin–orbit coupling mixes them, which can brighten a weak or forbidden transition, though not one that parity forbids.", "The onsets share the error of HSE06's gap. In our tests on 31 oxides and halides of Zn, Cd, Ga, In, Ge, Sn or Sb, HSE06's gap was nearly always narrower than the measured one, by 0.55 eV on average.", "The remaining notes are on the crystal's structure and ground state.", "The gap in r²SCAN is typically 20 to 30% too narrow, by our tests."], "values": {"refractive_index_at_long_wavelengths": 1.8, "electronic_permittivity": 3.24, "refractive_index_at_589_nm": 1.83, "refractive_index_at_589_nm_by_polarisation": {"across c": 1.9, "along c": 1.67}, "birefringence_at_long_wavelengths": 0.211, "birefringence_at_589_nm": 0.226, "abbe_number": 41, "onset_of_direct_absorption_at_1_per_μm_eV": 4.64, "onset_above_band_gap_eV": 0.66, "onset_of_direct_absorption_at_10_per_μm_eV": 4.96, "direct_absorption_at_589_nm_per_μm": 0, "efficiency_of_an_ideal_solar_cell_0.5_μm_thick_by_direct_absorption_percent": 0.0}, "structure": {"cell": {"a": 9.553, "c": 7.767}, "sites": [["Hg", "3a", 0, 0, 0], ["Zn", "9d", 0.5384, 0, 0], ["C", "3b", 0, 0, 0.5], ["C", "9e", 0.46, 0, 0.5], ["O", "9e", 0.5939, 0, 0.5], ["O", "9e", 0.8654, 0, 0.5], ["O", "18f", 0.0072, 0.2061, 0.1802]], "relaxed_in": "r²SCAN", "starting_structure": "a calculated one from the Alexandria database"}, "ground_state": {"method": "r²SCAN", "program": "dft", "energy_above_hull_meV_per_atom": 14, "magnetic_order": "none"}, "notes_on_the_results": {"notes": ["Every transition is moved up by 1.35 eV, which makes the least direct gap 4.54 eV, as in HSE06. The band gap in HSE06 is 3.98 eV, and without phonons nothing is absorbed between the two.", "The transition across r²SCAN's least direct gap, at Γ, is forbidden or nearly so: its Kane energy 2|p|²/m is under 0.01 eV. The first transition at that point whose mean Kane energy is 1 eV or more lies 0.91 eV higher.", "The polarisations' onsets lie close together: their spread, from where one reaches 1 per μm to where all do, is 0.03 eV.", "Up to 12 eV, the mean ε₂, smoothed by 0.1 eV, has peaks of 0.89 at 5.1 eV, 1.5 at 6.3 eV and 3.5 at 8.9 eV."]}, "run_times": {"this_property": ["HSE06 single point with band energies (20 atoms, 54 k-points, bands at 2 k-points): 39 s on 16 vCPUs (Intel Xeon).", "r²SCAN single point with independent-particle optics (20 atoms, 100 k-points, 122 bands, k·p interpolation between the k-points): 51 s on 4 vCPUs (Intel Xeon).", "r²SCAN single point with independent-particle optics (20 atoms, 100 k-points, 1 k-point for the optics, 29 empty bands): 33 s on 4 vCPUs (Intel Xeon).", "Together these used 16 vCPU-minutes."]}}